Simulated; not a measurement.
{"formula": "AlRhNpO6", "space_group": "P4_2nm", "property": "magnetic ground state among collinear orders", "method": {"name": "r²SCAN", "program": "dft", "known_error": "On compounds of Ce, Yb and the actinides in our tests, it told rightly whether a magnet has a net moment or is an antiferromagnet in 29 of 41, and gave moments to 30 of 43 that have no magnetic order."}, "notes": ["The moments are spins alone, and a site's is that within a sphere whose radius is about 0.4 of its atom's shortest bond.", "A label such as O1 counts that element's sites, in the structure's order.", "The values with spin–orbit coupling rest on a further run, with no atom moved and the spins started along c. All the others leave it out. A small change in an actinide's spin doesn't show that the coupling matters little.", "A partly filled 5f shell has several states in r²SCAN, and a calculation can end in one that is up to 0.1 eV per atom above the lowest, with another gap and another ranking of the magnetic orders.", "The moments on neptunium are the spins alone, without the orbital moment, which opposes the spin and is usually as large or larger. The real moments on neptunium, and their order, may be quite different, or they may vanish.", "r²SCAN puts the filled 5f levels of neptunium too high and the empty ones too low, so the real gap may be much wider than r²SCAN's, as it was by 1.5 to 2 eV in our tests of three dioxides."], "caution": "Some of these results are doubtful; see the notes after them.", "values": {"magnetic_order": "antiferromagnetic", "kind_of_order_is_decided_in_this_method": true, "net_moment_μB_per_formula_unit": 0.0, "site_moments_μB": {"Np": [1.05, -1.05], "O1": [0.03, -0.03], "O2": [0.04, -0.04], "O3": [0.05, -0.05]}, "with_spin_orbit": {"sizes_of_spin_moments_μB": {"Np": 0.97}}, "without_it_on_the_same_k_points": {"sizes_of_spin_moments_μB": {"Np": 1.05}}, "list_of_orders": [{"order": "the ground state's order (spins opposed in half of the Np–Np pairs at 4.67 Å and half at 5.65 Å)", "energy_meV_per_magnetic_atom": -2.0}, {"order": "spins opposed in all of the Np–Np pairs at 4.67 Å and half at 5.65 Å", "energy_meV_per_magnetic_atom": -1.6}, {"order": "spins opposed in 1/4 of the Np–Np pairs at 4.67 Å and 1/4 at 5.65 Å", "energy_meV_per_magnetic_atom": -1.0}, {"order": "parallel spins", "energy_meV_per_magnetic_atom": 0}]}, "structure": {"cell": {"a": 4.67, "c": 9.161}, "sites": [["Al", "2a", 0, 0, 0], ["Rh", "2a", 0, 0, 0.3338], ["Np", "2a", 0, 0, 0.6642], ["O", "4c", 0.184, 0.184, 0.1582], ["O", "4c", 0.1931, 0.1931, 0.8425], ["O", "4c", 0.2085, 0.2085, 0.4968]], "relaxed_in": "r²SCAN", "starting_structure": "a calculated one from the Alexandria database"}, "ground_state": {"method": "r²SCAN", "program": "dft", "energy_above_hull_meV_per_atom": 34}, "notes_on_the_results": {"notes": ["By their coarse meshes of k-points, the list's energies can be several meV off.", "Spins are opposed in half of the Np–Np pairs at 4.67 Å and in half at 5.65 Å. The spins form (100) layers 2.3 Å apart, two up and two down.", "This is the lowest state found from nine collinear starts. The list's distances and energies, per Np, are from rougher runs with fewer k-points, on the structure relaxed from parallel spins. With the full k-points, and relaxed only where that promised a gain, this state lies 2.0 meV per Np below parallel spins. Relaxing this order promised next to no gain, so its structure is the one to which the parallel start relaxed. The list leaves out further states, from +238 up."]}}